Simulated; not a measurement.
{"formula": "Ag2VI3O11", "space_group": "Pbca", "property": "a calculation that gave no result", "of": "relaxed structure and ground state", "method": {"name": "AM05", "program": "VASP 6.6.1", "in_general": "The crystal is relaxed with density functional theory in VASP, a plane-wave PAW code, using AM05, a GGA functional, with spin. DFT starts from a learned potential's guess (PET-MAD or PET-OMat) where that lies near the starting structure, and from the starting structure too where the guess goes far. A few collinear magnetic orders are tried wherever a moment survives, and the relaxation keeps the starting symmetry unless such an order lowers it. All this is at 0 K, for perfectly ordered crystals, without zero-point energy, spin–orbit coupling, a Hubbard U or long-range dispersion forces. VASP gives the energies, forces and stresses, and our own optimiser moves the atoms and the cell, with the stress corrected for the finite cutoff."}, "notes": ["Its times may leave out other runs that it had begun."], "structure": {"relaxed_in": null, "starting_structure": "a measured one from the Crystallography Open Database", "before_relaxation": {"space_group": "Pbca", "cell": {"a": 7.172, "b": 35.245, "c": 7.776}, "sites": [["Ag", "8c", 0.0529, 0.0834, 0.2249], ["Ag", "8c", 0.0536, 0.2385, 0.7829], ["V", "8c", 0.0485, 0.5805, 0.7778], ["I", "8c", 0.1777, 0.6847, 0.0531], ["I", "8c", 0.1871, 0.6484, 0.5332], ["I", "8c", 0.2482, 0.0076, 0.0165], ["O", "8c", 0.0179, 0.1196, 0.8801], ["O", "8c", 0.0458, 0.6867, 0.4612], ["O", "8c", 0.0545, 0.5301, 0.9022], ["O", "8c", 0.0561, 0.0369, 0.9447], ["O", "8c", 0.0747, 0.1869, 0.4173], ["O", "8c", 0.0835, 0.6055, 0.947], ["O", "8c", 0.1813, 0.6896, 0.8229], ["O", "8c", 0.202, 0.6213, 0.3351], ["O", "8c", 0.2211, 0.5312, 0.2225], ["O", "8c", 0.2207, 0.7336, 0.1053], ["O", "8c", 0.2348, 0.0738, 0.6925]]}}, "notes_on_the_results": {"notes": ["It was stopped before it finished."]}, "run_times": {"this_calculation": ["The learned potential PET-OMat, first guess at the structure, which DFT may not use (136 atoms): 37 s on 4 vCPUs (AMD EPYC).", "VASP, AM05 single point, unfinished, 2 runs (136 atoms, 9 k-points, spin-polarised, light settings): 10 h each on 32 vCPUs (AMD EPYC).", "Together these used 640 vCPU-hours."]}}